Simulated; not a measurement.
{"formula": "Ba2HfO4", "space_group": "I4/mmm", "property": "point defect", "of": {"defect": "Sm on Ba's site"}, "method": {"name": "r²SCAN supercell at one k-point, searched from several starting structures in PBEsol, corrected for its size, and set against HSE06's band edges, with the 4f electrons of Sm held in the core, as many as Sm³⁺ has", "program": "VASP 6.6.1, with our DFT code for the band edges and the permittivity, and pydefect 0.10.1 for the correction", "known_error": "This sort of defect wasn't checked systematically, but donors' levels deeper than 0.1 eV were 0.4 eV from measured ones on average, and anion vacancies' 0.6 eV; any level at which the 4f shell of Sm gains or loses an electron is missing, and so is any charge that needs one; formation energies were 0.5 eV off for Schottky and Frenkel pairs, nearly all in halides, and a like calculation of neutral oxygen vacancies was 0.8 eV off."}, "notes": ["Charges from +1 to −1 were calculated, in a supercell of 63 atoms whose images lie 11.1 Å apart. There, at one mean-value k-point, away from Γ, VASP relaxed nine defect structures with PBEsol, and then, with r²SCAN, the best at each charge that the defect held. A relaxation stops, often at its first step in the second functional, once it is predicted to gain under 4 meV more in the first or 8 meV in the second, and that gain is counted. One that runs out of steps may have up to 50 meV left. The size correction (after Kumagai and Oba) uses a static permittivity of 19 to 34 by axis.", "Places off the site weren't searched at a charge of +1, and so small an ion may lie lower at one. Only the nearest neighbours are listed, so longer bonds may be left out. HSE06 often makes so wide a gap too narrow, by a few tenths of an eV or, in the widest, by over 2 eV, so levels may lie further from one edge or both than is given, and one just inside the true gap may be missed. The edges' error also passes into the formation energies of charged states, and of those with a shallow or localised carrier.", "The remaining notes are on the crystal's structure and ground state.", "The gap in r²SCAN is typically 20 to 30% too narrow, by our tests."], "caution": "Some of these results are doubtful; see the notes after them.", "values": {"host_band_gap_eV": 4.85, "stable_charges": [1, 0], "further_charges_may_be_stable": true, "transition_levels": [{"charges": "+1/0", "above_valence_band_eV": 4.76, "below_conduction_band_eV": 0.09, "kind": "electron localised at the defect"}], "formation_energy_with_fermi_level_at_valence_band_top_eV": {"+1": -2.85, "0": 1.92}, "formation_energy_with_fermi_level_in_mid_gap_eV": -0.42, "growth_for_these_energies": {"favours_the_defect": "most", "chemical_potentials_from_elements_at_0_K_eV": {"Sm": -0.87, "Ba": 0.0}, "in_equilibrium_with": ["elemental Ba", "solid Ba₃Hf₂O₇ from the Materials Project", "solid BaSm₂O₄ from the Materials Project"]}, "unpaired_electrons_outside_4f_shells": {"+1": 0, "0": 1}}, "structure": {"cell": {"a": 4.166, "c": 13.482}, "sites": [["Ba", "4e", 0, 0, 0.3524], ["Hf", "2a", 0, 0, 0], ["O", "4c", 0, 0.5, 0], ["O", "4e", 0, 0, 0.1561]], "relaxed_in": "r²SCAN", "starting_structure": "a calculated one from the Materials Project"}, "ground_state": {"method": "r²SCAN", "program": "our DFT code", "energy_above_hull_meV_per_atom": 0, "magnetic_order": "none"}, "notes_on_the_results": {"notes": ["Aligned by the mean electrostatic potential, HSE06's valence-band top lies 0.73 eV below r²SCAN's, and its conduction-band bottom 0.28 eV above r²SCAN's, whose gap is 3.84 eV with the supercell's settings. These values leave out spin–orbit coupling, which hardly changes the ground state's gap. Unless it is said below, a deep level stays put while those edges move, so its depth changes by that edge's shift.", "At the level (+1/0) the electron is localised on a single Sm (one with 9 O neighbours). Its energy is taken from the orbital that it fills, in the distorted cell with that orbital empty, since r²SCAN would spread it out, and moves with the conduction-band bottom from r²SCAN to HSE06. It isn't known whether the defect can turn negative, since no starting structure put a second electron into the first one's distortion.", "At a charge of +1, it has 9 O at 2.37 to 3.02 Å, where Ba had 9 O at 2.65 to 2.95 Å. At a charge of 0 the defect has the localised electron. 57% of its orbital is on one Sm, with 9% on one Ba nearby. The Sm's 9 bonds to O, of 2.37 to 3.02 Å, change by between −0.46 and +0.85 Å. The Sm moves 0.56 Å relative to those neighbours.", "The 4f electrons of Sm are held in the core, so any band edge, level or trapping that they would bring is left out. At a charge of −1 the extra electrons spread widely from each of the search's usual starting structures that settled in PBEsol, whose conduction band lies too low. So four distorted starting structures were relaxed again at a k-point where that band lies 0.11 eV higher. None gave a settled structure with those electrons localised in the gap. A DX centre isn't ruled out.", "These further numbers aren't settled. The distortion that traps the electron costs 1.18 eV, so that its light would peak at 3.59 eV.", "O₂ is taken as no richer than at 1000 K and 1 bar, and all else is at 0 K. With the Fermi level less than 2.85 eV above the valence-band top its energy is below zero, so it would form until it had pushed the Fermi level back."]}, "run_times": {"this_property": ["Our DFT code, r²SCAN single point (7 atoms, 72 k-points): 5 s on 4 vCPUs (AMD EPYC).", "Our DFT code, HSE06 single point with band energies (7 atoms, 75 k-points, bands at 6 k-points): 46 s on 16 vCPUs (AMD EPYC).", "Our DFT code, r²SCAN single point with band energies (7 atoms, 147 k-points, bands at 4 k-points): 6 s on 4 vCPUs (AMD EPYC).", "Our DFT code, r²SCAN DFPT Γ-point phonons, permittivity and Born charges with their ground state (7 atoms, 72 k-points, further k-points of its own for the field's response): 35 s on 4 vCPUs (AMD EPYC).", "pydefect, finite-size charge corrections, 16 runs: 2 to 4 s each on 4 vCPUs, summing to 39 s.", "Its runs, timed or not, include those on the perfect crystal, and any on an element, but not those behind its hull of competing phases."]}}